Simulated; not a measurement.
{"formula": "LuC2", "space_group": "I4/mmm", "property": "electric field gradients and quadrupole couplings", "method": {"name": "r²SCAN", "program": "dft", "known_error": "In our tests on 74 crystals, 83 quadrupole couplings of various elements lay typically 10% from the measured ones, and within 25% four times in five, though small ones can be far off."}, "notes": ["The gradients are for atoms at rest. Vzz is the tensor's principal value of largest size. A coupling is the size of eQVzz/h, for the isotope's tabulated quadrupole moment Q (Stone, IAEA, INDC(NDS)-0833, 2021).", "Spin–orbit coupling is left out, which can move the gradients at and beside Lu. In our tests it moved some heavy elements' by next to nothing, and Bi's in Bi₂Se₃ by over half."], "caution": "Some of these results are doubtful; see the notes after them.", "values": {"sites": {"Lu": {"Vzz_1e21_V_per_m2": -32.4, "asymmetry": 0.0, "Vzz_axis": "along c (towards a neighbouring C)", "isotope": "175Lu", "quadrupole_coupling_size_MHz": 2738, "highest_NQR_line_MHz": 587}, "C": {"Vzz_1e21_V_per_m2": -5.69, "asymmetry": 0.0}}}, "structure": {"cell": {"a": 3.557, "c": 6.021}, "sites": [["Lu", "2a", 0, 0, 0], ["C", "4e", 0, 0, 0.3922]], "relaxed_in": "r²SCAN", "starting_structure": "a calculated one from the Materials Project"}, "ground_state": {"method": "r²SCAN", "program": "dft", "energy_above_hull_meV_per_atom": 102, "magnetic_order": "none"}, "notes_on_the_results": {"notes": ["At C, a coarser mesh of k-points may change the gradient by up to a quarter, or by 0.04 × 10²¹ V/m² where it is small.", "The remaining notes are on the crystal's structure and ground state.", "Learned potentials relaxed some other structures of this formula and put them higher, and DFT didn't calculate them, so one may still be lower."]}, "run_times": {"this_property": ["r²SCAN single point with electric field gradients (3 atoms, 27,648 k-points): 13 s on 16 vCPUs (AMD EPYC).", "r²SCAN single point with electric field gradients (3 atoms, 10,976 k-points): 14 s on 4 vCPUs (AMD EPYC).", "Together these used 4.4 vCPU-minutes."]}}